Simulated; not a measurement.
{"formula": "C10H28Co2N2O18", "space_group": "P-1", "property": "magnetic ordering temperature, exchange couplings and magnons", "method": {"name": "r²SCAN+U+rVV10 (U = 2.3 eV on Co) fit to collinear orders' energies, with a classical Monte Carlo", "program": "The DFT code and UppASD 6.0.2", "known_error": "On oxides and fluorides with a U it was mostly too low, and came within a quarter of the measured ordering temperature for 7 of 9 in our first test but only 1 of 11 in a second, where it gave 0.1 to 2 times the measured one, and it was far too high for a ferromagnetic iodide."}, "notes": ["These values belong to the calculated collinear order, which may well not be the real one, and another order would have others.", "The couplings are from the energies of collinear orders, with the relaxed crystal held. 18 runs were made, in cells of up to 120 atoms. The k-meshes have 12 to 24 points.", "The Curie–Weiss temperature is much rougher than an ordering temperature, and can have the wrong sign where couplings compete.", "With the same couplings, quantum spins S would have mean-field and Curie–Weiss temperatures (S + 1)/S times as large as these classical ones.", "With a U the couplings and magnons may still be too strong. Classical spins order too low, which can hide that in the temperature.", "The remaining notes are on the crystal's structure and ground state.", "In our tests on oxides, the gap in r²SCAN with a U missed measured ones by 0.5 eV on average, and was about as often too wide as too narrow.", "r²SCAN+U+rVV10 can choose the wrong magnetic order, or give one to a crystal that really has none."], "caution": "Some of these results are doubtful; see the notes after them.", "structure": {"cell": {"a": 7.059, "b": 8.263, "c": 8.633, "alpha": 88.79, "beta": 94.66, "gamma": 108.99}, "sites": [["N", "2i", 0.05, 0.1906, 0.1373], ["H", "2i", 0.0414, 0.0126, 0.708], ["H", "2i", 0.0381, 0.1628, 0.8995], ["H", "2i", 0.077, 0.3936, 0.6273], ["H", "2i", 0.1415, 0.4438, 0.2147], ["H", "2i", 0.1555, 0.4193, 0.0145], ["H", "2i", 0.2246, 0.067, 0.273], ["H", "2i", 0.2285, 0.0957, 0.0038], ["H", "2i", 0.2491, 0.4245, 0.7621], ["H", "2i", 0.2674, 0.8021, 0.0589], ["H", "2i", 0.2949, 0.6929, 0.3863], ["H", "2i", 0.3711, 0.0306, 0.581], ["H", "2i", 0.4078, 0.7137, 0.1505], ["H", "2i", 0.4937, 0.6913, 0.4731], ["H", "2i", 0.5042, 0.0366, 0.7366], ["Co", "2i", 0.2544, 0.7158, 0.6927], ["C", "2i", 0.0722, 0.0914, -0.0006], ["C", "2i", 0.0902, 0.1012, 0.2842], ["C", "2i", 0.1146, 0.2027, 0.4336], ["C", "2i", 0.1891, 0.3729, 0.1294], ["C", "2i", 0.4144, 0.4055, 0.1589], ["O", "2i", 0.0053, 0.7159, 0.5466], ["O", "2i", 0.1264, 0.4536, 0.7276], ["O", "2i", 0.1467, 0.805, 0.8745], ["O", "2i", 0.2463, 0.1909, 0.5347], ["O", "2i", 0.337, 0.7976, 0.1615], ["O", "2i", 0.3479, 0.6467, 0.478], ["O", "2i", 0.4304, 0.9612, 0.6488], ["O", "2i", 0.4802, 0.2819, 0.1752], ["O", "2i", 0.4813, 0.4387, 0.833]], "relaxed_in": "r²SCAN+U+rVV10 (U = 2.3 eV on Co)", "starting_structure": "a measured one from the Crystallography Open Database"}, "values": {"neel_temperature_K": null}, "ground_state": {"method": "r²SCAN+U+rVV10", "program": "dft", "energy_above_hull_meV_per_atom": 164, "magnetic_order": "antiferromagnetic", "kind_of_order_is_decided_in_this_method": false}, "notes_on_the_results": {"notes": ["The fit is too poor for any of the figures below to be given as a value. Such a misfit comes from couplings of more than two spins, from orbitals that are filled differently in different orders, or from longer couplings than could be fitted.", "They are fitted to E = −Σ J e·e over pairs of unit vectors, so a positive J favours parallel spins. There are 7 couplings, out to 7.4 Å, which take in those of longer bonds. Of the couplings, 4 are too small to tell from none, and taken as none. The fit misses the energies by 0.01 meV per spin, where those energies span 0.13 meV per spin. The spins are Co 3.0 μB, by the orders' net moments.", "The chief couplings in meV, each with the first atom's number of such neighbours and how their spins lie: Co–Co −0.05 (1 at 5.19 Å, opposed), +0.01 (2 at 7.06 Å, parallel), −0.04 (1 at 7.38 Å, opposed).", "All of one atom's couplings add up to: Co +0.11 meV. In such a sum each counts as positive where it favours this order. In the model, parallel spins lie 0.09 meV per spin above this order, with the structure held.", "In the model this order is stable against every small turn, so no spiral, canting or other order lies lower.", "In a classical Monte Carlo (UppASD) it orders at 0.15 K, against 0.43 K in mean field. In one direction its order has next to no stiffness, since its layers or chains are hardly coupled or since couplings cancel, and a lone layer or chain of such spins never quite orders. So the Monte Carlo's figure is only an estimate: the temperature at which the order spreads across the finite sample that was simulated, or across one of its layers. Whether and where the real crystal orders would depend on its anisotropy and on quantum fluctuations, which are left out. The Curie–Weiss temperature is −0.24 K for these classical spins.", "Magnons, by UppASD's linear spin-wave theory without anisotropy: their band is 0.09 meV wide, and long waves travel at 0.04 km/s in the fastest direction. The long waves' speed in the slowest direction couldn't be settled.", "The remaining notes are on the crystal's structure and ground state.", "The lowest calculated mixture of competing phases rests on the fitted energy of Co, with which that metal's compounds are usually off by 0.1 eV for each of its atoms, and seldom by over 0.3. Alloys and other metal-rich compounds of Co are left out in r²SCAN+U+rVV10, and one of them might lower the mixture.", "The magnetic order is undecided, since the lowest states are too close to rank with confidence."]}, "run_times": {"this_property": ["r²SCAN+U+rVV10 single point, 18 runs (spin-polarised): from 20 s (60 atoms, 24 k-points) to 43 s (120 atoms, 12 k-points) on 16 vCPUs (AMD EPYC), summing to 9.0 min.", "UppASD, classical Heisenberg Monte Carlo temperature scan with the model's ground state and spin waves (2 spins and 4 couplings per cell, supercells of some thousands of spins): 37 s on 16 vCPUs (AMD EPYC).", "Together these used 2.6 vCPU-hours."]}}